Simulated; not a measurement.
{"formula": "NaI", "space_group": "Fm-3m", "property": "refractive index and optical absorption", "method": {"name": "r²SCAN+rVV10 by independent particles, moved to HSE06's gap, without excitons, local fields, phonons or spin–orbit coupling", "program": "dft", "known_error": "In our tests on 54 crystals with direct gaps over 1.2 eV, it missed the refractive index measured below the gap by 3% on average, while Abbe numbers were about a quarter too high, and absorption near the edge was often only half the measured."}, "notes": ["The onsets rest on HSE06's gap, which is too narrow in such halides, and leave out excitons, which lower a real edge and so take back part of that error. In our tests on five, that gap lay from 1.5 eV under the measured edge of absorption to 0.3 above it.", "The remaining notes are on the crystal's structure and ground state.", "The gap of a halide in r²SCAN+rVV10 is typically 25 to 35% too narrow, by our tests.", "With spin–orbit coupling a gap in r²SCAN+rVV10 is usually too narrow, so it needn't be nearer the real one than the gap without."], "caution": "Some of these results are doubtful; see the notes after them.", "values": {"refractive_index_at_long_wavelengths": 1.85, "electronic_permittivity": 3.42, "refractive_index_at_589_nm": 1.9, "abbe_number": 25, "onset_of_direct_absorption_at_1_per_μm_eV": 4.8, "onset_above_band_gap_eV": 0.01, "onset_of_direct_absorption_at_10_per_μm_eV": 5.68, "direct_absorption_at_589_nm_per_μm": 0, "efficiency_of_an_ideal_solar_cell_0.5_μm_thick_by_direct_absorption_percent": 0.0}, "measured": ["The measured optical gap is 5.6 eV, at an unstated temperature, from the lowest absorption peak, taken here to be of the form with space group Fm-3m (quoted by Onishi and Fu, arXiv:2406.06783, 2024).", "The measured electronic permittivity is 3.01, at room temperature (quoted by Li, Journal of Physical and Chemical Reference Data, 1976).", "The measured refractive index is 1.774, for light of 589 nm (quoted by Li, Journal of Physical and Chemical Reference Data, 1976).", "A measured optical gap includes the effect of vibrations, which usually narrow it, by as much as 1 eV in the widest gaps. The exciton's binding lowers it too, and only some calculations include that. It can lie above a calculated one where the gap is indirect or forbidden, or where it is read from a Tauc plot, which depends on the kind of transition that is assumed.", "An index that is measured with visible or near-infrared light lies above its long-wavelength limit, and the more so the nearer the light is to the gap.", "Measured: electronic permittivity 2.93.", "Measured: electronic permittivity 2.91 (NaCl structure, square of refractive index).", "Measured: electronic permittivity 2.91 (NaCl type).", "Measured: refractive index 1.774 (powder, at 589 nm, grain immersion in white light).", "Measured: refractive index 1.85 (emission peak 415 nm)."], "structure": {"cell": {"a": 6.396}, "sites": [["Na", "4a", 0, 0, 0], ["I", "4b", 0.5, 0.5, 0.5]], "relaxed_in": "r²SCAN+rVV10", "starting_structure": "a measured one from the Crystallography Open Database"}, "ground_state": {"method": "r²SCAN+rVV10", "program": "dft", "energy_above_hull_meV_per_atom": 0, "magnetic_order": "none"}, "notes_on_the_results": {"notes": ["Every transition is moved up by 0.32 eV, which makes the least direct gap 4.78 eV, as in HSE06. That is also its band gap.", "The transition across r²SCAN+rVV10's least direct gap, at Γ, is allowed: its Kane energy 2|p|²/m is 11.68 eV, as a mean over polarisations. That is summed over the 3 transitions within about 0.03 eV of the lowest.", "Up to 12 eV, the mean ε₂, smoothed, has peaks of 9.9 at 7.1 eV and 7.2 at 8.5 eV.", "Spin–orbit coupling, which is left out, narrows the least direct gap by 0.36 eV, and may move the onsets by as much."]}, "run_times": {"this_property": ["HSE06 single point (2 atoms, 4×4×4 k-mesh): 5 s on 16 vCPUs (AMD EPYC).", "r²SCAN+rVV10 single point with independent-particle optics, 2 runs (2 atoms, 6×6×6 k-mesh): 5 s (1 k-point for the optics, 7 empty bands) and 7 s (13 empty bands) on 4 vCPUs (AMD EPYC).", "Together these used 2.1 vCPU-minutes."]}}